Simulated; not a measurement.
{"material": "amorphous SiO₂/largely crystalline HfO₂ with an oxide layer of 50% Ra and 50% Yb", "family": "dipole layers between amorphous silica and largely crystalline hafnia", "design": {"dopant": "Yb", "codopant": "Ra", "share": 50}, "added_cations_1e14_per_cm2": {"Ra": 3.63, "Yb": 3.63}, "method": "Learned potentials made this structure. NEP89 quenched the two films, and PET-MAD relaxed them, and then, with every mass set to 25 u, melted the middle of the stack at 5000 K, held it at 3200 K for 4.5 ps, cooled it to 1400 K in 9 ps and then to 100 K, and relaxed it. r²SCAN in VASP at 420 eV (PAW, Γ point, dipole correction) then relaxed it for up to 12 steps, towards 0.12 eV/Å. Atoms tagged 0 stayed where the potentials put them, and those tagged 2 moved as one body. A threshold shift is the vacuum step of a blank, which is the same stack with a layer of HfO₂, less this stack's. The learned potential is poor for open 4f shells, so it melted Lu in place of Yb, and only the DFT relaxation tells the two apart. There Yb is trivalent, with its 4f electrons held in the core, so their levels are left out of the gap. Our DFT code has no PAW file of Eu, Gd or Yb with 4f in the core, so VASP calculated these cells. The undoped ones are our DFT code's.", "check_against_measurements": "This method missed its check: for six elements, differences between mean shifts were 0.32 V off, where 0.25 was allowed and predicting no change gives 0.44. That supports a large change's direction, and not its size. The other quantities are unchecked. No measured shift was compared for Ra. No measured shift was compared for Yb.", "limits": "There is no silicon channel, gate metal or fixed charge, and the layer was put at the interface by hand. The potentials have no explicit long-range electrostatics. PET-MAD's energies favour large dipoles more than r²SCAN's do, so it probably exaggerates differences between layers. The slab's free faces can set its gap. The melt's height is fixed by an assumed volume for each oxide, which the added thickness mostly repeats.", "note": "This is one small glass. Its step scatters from glass to glass by 0.6 to 1.2 V, depending on the layer, so only the mean of many is a prediction. A state's shares are of its weight inside VASP's PAW spheres, and another division would give other shares.", "zero_of_the_shifts": "The blank only adds HfO₂ to HfO₂, which should shift nothing, yet its vacuum step lies 0.26 ± 0.05 V from that of the stack with no layer, for an unknown cause. So the zero of these shifts is unsure by about that much, and those from the blank were mostly more negative than the measured ones.", "threshold_shift_of_all_cells_V": {"mean": -0.791, "standard_error": 0.085, "cells": 128, "mean_from_the_stack_with_no_layer": -0.526}, "r2SCAN": {"vacuum_step_hafnia_less_silica_eV": -0.972, "slab_gap_eV": 4.285, "highest_filled_state_shares": {"O": 0.87, "Si": 0.0, "Hf": 0.03, "Ra": 0.01, "Yb": 0.08}, "lowest_empty_state_shares": {"O": 0.3, "Si": 0.05, "Hf": 0.49, "Ra": 0.08, "Yb": 0.08}, "threshold_shift_V": -0.924, "largest_force_left_eV_per_angstrom": 1.155, "dopants": {"Ra": {"effective_coordination_number": 6.6, "oxygen_bond_angstrom": 2.856, "share_of_its_oxygens_on_Si": 0.43, "share_of_its_oxygens_on_Hf": 0.7}, "Yb": {"effective_coordination_number": 5.1, "oxygen_bond_angstrom": 2.182, "share_of_its_oxygens_on_Si": 0.73, "share_of_its_oxygens_on_Hf": 0.27}}, "Si_O_Si_bridges": 41, "oxygens_on_one_Si": 14, "O_O_bonds": 0}, "structure_from_the_learned_potentials": {"cell_angstrom": [10.5, 10.5, 30.0], "elements": "O O O O Si Si O Si Si Si Si O O Si O O O O Si O O O Si O O O Si Si O Si Si Si Si O O O O Si O O O Si O Si O O O O Si O O O O O O Si Si O Si O O O O O Si O O O O Si O O Hf O O O O O O O O O O O O O O Hf O Hf O Hf O O Hf O O O O O Hf Hf O Hf O O O O O Hf O Hf Hf Hf O Hf O Hf O Hf O O O O O O Hf Hf Hf O Hf O O O Hf Hf Hf O O O O Hf Hf O O Ra Yb Ra Yb Ra Yb O O O O O O O O O Yb Ra", "tags": "111001101011111101001001001001000101011101111011100000110100111010100101112111121122211222112212121121212222222112221212121211122212112121121112111111111111111111", "positions_angstrom": [[2.53, 6.526, 13.827], [9.981, 5.714, 13.572], [1.252, 2.594, 10.043], [1.158, 9.436, 7.489], [10.282, 9.322, 8.295], [7.351, 8.015, 12.024], [2.399, 0.411, 10.508], [3.871, 9.848, 6.803], [9.827, 7.305, 13.684], [7.702, 5.45, 6.754], [3.767, 0.203, 9.687], [4.31, 7.246, 11.076], [1.909, 4.607, 11.458], [9.297, 10.395, 10.87], [5.856, 0.87, 15.871], [5.955, 8.671, 12.603], [6.388, 6.367, 6.555], [0.611, 1.721, 16.812], [8.786, 3.986, 9.148], [4.925, 8.612, 6.633], [10.237, 4.601, 9.592], [4.45, 1.598, 9.124], [5.206, 7.167, 7.316], [10.263, 9.551, 9.87], [5.641, 7.363, 8.881], [8.546, 9.056, 5.715], [4.519, 8.688, 11.783], [4.771, 2.083, 7.611], [7.656, 3.997, 6.02], [1.273, 4.247, 10.021], [1.164, 9.407, 5.877], [3.706, 4.853, 8.211], [9.131, 0.048, 6.118], [4.787, 5.034, 9.604], [3.899, 6.18, 7.276], [8.005, 3.574, 10.496], [9.299, 10.493, 7.748], [7.44, 2.224, 11.256], [6.925, 5.041, 14.326], [10.48, 0.751, 11.682], [9.624, 7.906, 7.834], [0.552, 9.191, 15.549], [3.222, 8.908, 12.718], [5.365, 4.663, 14.299], [2.188, 2.092, 12.523], [0.422, 7.996, 5.469], [5.071, 2.953, 14.244], [3.409, 0.948, 15.175], [5.437, 6.481, 10.198], [3.931, 3.467, 7.379], [6.352, 2.299, 7.479], [4.395, 0.877, 6.568], [0.125, 0.099, 5.411], [2.744, 9.601, 5.618], [4.717, 9.892, 10.718], [1.402, 1.465, 11.224], [9.46, 7.758, 6.199], [8.048, 2.217, 12.765], [7.792, 2.586, 6.825], [8.871, 6.288, 5.979], [8.254, 7.554, 13.293], [4.681, 4.972, 12.866], [8.338, 9.214, 11.5], [8.246, 1.367, 5.836], [4.666, 1.902, 15.497], [8.867, 2.793, 8.037], [9.922, 8.022, 15.182], [2.251, 5.004, 8.91], [7.91, 5.144, 8.36], [2.112, 7.997, 13.5], [3.472, 9.816, 8.391], [0.836, 9.349, 17.119], [8.785, 4.48, 20.244], [0.398, 5.063, 19.977], [1.544, 9.541, 24.586], [8.366, 9.36, 20.852], [6.722, 4.753, 19.761], [5.447, 2.416, 20.473], [2.616, 6.46, 17.34], [6.786, 6.043, 24.588], [0.401, 2.006, 19.628], [4.455, 2.846, 16.794], [1.858, 7.791, 22.769], [9.601, 9.546, 24.536], [9.598, 6.05, 24.543], [1.537, 7.531, 19.738], [8.431, 2.574, 20.921], [5.639, 0.794, 24.157], [4.388, 4.301, 22.576], [8.23, 6.047, 23.067], [3.65, 4.178, 18.957], [3.531, 7.724, 20.359], [4.388, 0.794, 22.571], [7.114, 4.296, 22.773], [6.916, 9.26, 19.15], [7.113, 0.795, 22.772], [3.234, 9.607, 20.966], [4.344, 6.053, 24.534], [8.632, 6.321, 20.96], [8.973, 3.977, 18.316], [5.642, 4.295, 24.16], [1.717, 3.593, 19.744], [7.112, 7.795, 22.775], [4.944, 4.303, 20.507], [1.862, 0.794, 22.769], [9.641, 0.795, 22.582], [9.6, 2.545, 24.538], [6.787, 9.545, 24.589], [1.859, 4.297, 22.763], [2.976, 9.543, 23.053], [4.345, 9.546, 24.526], [9.32, 0.782, 20.427], [3.305, 4.57, 16.825], [0.396, 0.793, 24.164], [9.64, 4.297, 22.584], [5.638, 7.794, 24.161], [1.408, 4.106, 17.809], [0.396, 4.294, 24.164], [2.929, 0.755, 18.692], [0.394, 7.792, 24.167], [2.43, 3.79, 15.211], [1.543, 6.04, 24.587], [9.588, 7.313, 18.656], [1.543, 2.547, 24.58], [5.205, 7.926, 19.356], [0.242, 9.887, 19.923], [10.082, 7.934, 20.445], [2.979, 6.045, 23.055], [8.228, 9.545, 23.065], [4.346, 2.546, 24.525], [1.07, 0.464, 18.33], [6.787, 2.545, 24.584], [0.141, 0.017, 14.754], [2.008, 8.755, 14.948], [8.231, 2.545, 23.063], [10.126, 3.528, 16.638], [2.978, 2.546, 23.051], [8.356, 2.991, 15.803], [6.966, 8.772, 17.293], [9.641, 7.792, 22.583], [3.427, 5.853, 20.975], [0.809, 6.204, 18.13], [4.112, 0.899, 20.377], [4.388, 7.793, 22.573], [5.53, 0.099, 19.186], [8.03, 0.372, 14.725], [4.135, 3.271, 11.91], [4.272, 9.097, 16.616], [1.468, 4.789, 13.567], [6.732, 2.391, 18.063], [1.508, 1.695, 14.708], [4.788, 5.362, 15.657], [5.847, 2.278, 11.343], [0.049, 3.286, 14.493], [0.566, 8.033, 12.869], [8.177, 0.985, 10.441], [10.25, 5.556, 16.506], [6.861, 6.776, 11.048], [8.264, 0.407, 18.802], [2.924, 2.541, 20.967], [8.609, 3.916, 13.854], [7.643, 6.325, 16.878]]}, "structure_after_r2SCAN": {"cell_angstrom": [10.5, 10.5, 30.0], "elements": "O O O O Si Si O Si Si Si Si O O Si O O O O Si O O O Si O O O Si Si O Si Si Si Si O O O O Si O O O Si O Si O O O O Si O O O O O O Si Si O Si O O O O O Si O O O O Si O O Hf O O O O O O O O O O O O O O Hf O Hf O Hf O O Hf O O O O O Hf Hf O Hf O O O O O Hf O Hf Hf Hf O Hf O Hf O Hf O O O O O O Hf Hf Hf O Hf O O O Hf Hf Hf O O O O Hf Hf O O Ra Yb Ra Yb Ra Yb O O O O O O O O O Yb Ra", "tags": "111001101011111101001001001001000101011101111011100000110100111010100101112111121122211222112212121121212222222112221212121211122212112121121112111111111111111111", "positions_angstrom": [[2.567, 6.55, 13.942], [10.12, 5.647, 13.644], [1.245, 2.661, 10.097], [1.158, 9.436, 7.489], [10.282, 9.322, 8.295], [7.439, 7.933, 11.977], [2.504, 0.499, 10.606], [3.871, 9.848, 6.803], [9.933, 7.228, 13.668], [7.702, 5.45, 6.754], [3.798, 0.202, 9.694], [4.407, 7.118, 11.11], [1.549, 4.827, 11.478], [9.36, 10.358, 10.87], [5.888, 0.504, 15.978], [6.04, 8.6, 12.57], [6.388, 6.367, 6.555], [0.769, 1.629, 16.882], [8.786, 3.986, 9.148], [4.925, 8.612, 6.633], [10.225, 4.615, 9.489], [4.45, 1.598, 9.124], [5.206, 7.167, 7.316], [10.307, 9.503, 9.87], [5.641, 7.363, 8.881], [8.546, 9.056, 5.715], [4.595, 8.594, 11.747], [4.771, 2.083, 7.611], [7.656, 3.997, 6.02], [1.232, 4.324, 10.035], [1.164, 9.407, 5.877], [3.706, 4.853, 8.211], [9.131, 0.048, 6.118], [4.863, 5.02, 9.488], [3.899, 6.18, 7.276], [7.982, 3.537, 10.48], [9.299, 10.493, 7.748], [7.555, 2.169, 11.297], [6.896, 5.058, 13.986], [10.541, 0.702, 11.67], [9.624, 7.906, 7.834], [0.572, 9.17, 15.542], [3.295, 8.829, 12.667], [5.433, 4.479, 14.367], [2.073, 2.13, 12.613], [0.422, 7.996, 5.469], [5.575, 2.748, 14.507], [3.652, 1.06, 14.683], [5.505, 6.401, 10.148], [3.931, 3.467, 7.379], [6.352, 2.299, 7.479], [4.395, 0.877, 6.568], [0.125, 0.099, 5.411], [2.744, 9.601, 5.618], [4.741, 9.814, 10.683], [1.405, 1.518, 11.241], [9.46, 7.758, 6.199], [8.266, 2.205, 12.756], [7.792, 2.586, 6.825], [8.871, 6.288, 5.979], [8.368, 7.479, 13.228], [4.291, 4.411, 13.154], [8.387, 9.201, 11.523], [8.246, 1.367, 5.836], [4.862, 1.684, 15.587], [8.867, 2.793, 8.037], [10.001, 7.974, 15.152], [2.251, 5.004, 8.91], [7.91, 5.144, 8.36], [2.162, 7.996, 13.492], [3.472, 9.816, 8.391], [0.943, 9.224, 17.107], [8.886, 4.276, 20.288], [0.534, 4.867, 20.064], [1.651, 9.325, 24.618], [8.469, 9.156, 20.919], [6.825, 4.539, 19.807], [5.52, 2.212, 20.511], [2.781, 6.258, 17.446], [6.894, 5.826, 24.621], [0.499, 1.798, 19.696], [4.469, 2.515, 16.907], [1.966, 7.574, 22.802], [9.709, 9.33, 24.569], [9.705, 5.834, 24.576], [1.631, 7.351, 19.808], [8.536, 2.363, 20.963], [5.746, 0.577, 24.19], [4.496, 4.084, 22.608], [8.338, 5.83, 23.099], [3.757, 3.951, 19.02], [3.62, 7.516, 20.431], [4.496, 0.577, 22.604], [7.221, 4.079, 22.806], [7.023, 9.058, 19.167], [7.22, 0.578, 22.805], [3.345, 9.401, 21.021], [4.452, 5.837, 24.567], [8.737, 6.104, 21.024], [9.172, 3.8, 18.4], [5.75, 4.078, 24.193], [1.81, 3.389, 19.794], [7.22, 7.579, 22.808], [5.052, 4.086, 20.553], [1.969, 0.577, 22.801], [9.748, 0.578, 22.615], [9.708, 2.328, 24.57], [6.895, 9.329, 24.621], [1.966, 4.081, 22.796], [3.084, 9.326, 23.085], [4.453, 9.329, 24.558], [9.416, 0.571, 20.479], [3.431, 4.335, 16.92], [0.503, 0.576, 24.196], [9.747, 4.081, 22.616], [5.745, 7.578, 24.194], [1.53, 3.955, 17.88], [0.504, 4.077, 24.197], [2.993, 0.483, 18.745], [0.501, 7.575, 24.2], [2.566, 3.646, 15.284], [1.65, 5.823, 24.62], [9.695, 7.098, 18.727], [1.65, 2.33, 24.613], [5.256, 7.739, 19.422], [0.324, 9.684, 19.946], [10.17, 7.741, 20.489], [3.086, 5.828, 23.088], [8.336, 9.328, 23.098], [4.453, 2.329, 24.558], [1.13, 0.289, 18.374], [6.894, 2.328, 24.617], [0.038, 0.026, 14.88], [2.034, 8.914, 14.844], [8.338, 2.328, 23.096], [10.269, 3.474, 16.668], [3.085, 2.33, 23.083], [8.417, 3.246, 15.868], [6.989, 8.5, 17.355], [9.748, 7.575, 22.615], [3.538, 5.641, 21.023], [0.953, 6.026, 18.219], [4.212, 0.682, 20.398], [4.495, 7.577, 22.606], [5.638, -0.113, 19.239], [7.938, 0.066, 14.493], [4.29, 2.3, 12.794], [4.258, 8.793, 16.82], [1.682, 4.72, 13.546], [6.9, 2.189, 18.112], [1.544, 1.624, 14.779], [5.021, 5.077, 15.841], [5.978, 2.009, 11.55], [0.174, 3.214, 14.57], [0.636, 7.99, 12.832], [8.262, 0.954, 10.421], [10.429, 5.455, 16.577], [6.945, 6.713, 10.988], [8.384, 0.164, 18.859], [3.007, 2.312, 21.008], [8.719, 3.923, 13.892], [7.76, 6.041, 16.891]]}, "run_times": ["melt and quench of 2 cells with the learned potential PET-MAD, 64 runs (162 atoms): 2,057 to 6,083 s each on 4 vCPUs (AMD EPYC, Intel Xeon).", "r²SCAN relaxation in VASP, 128 runs (162 atoms): 1,213 to 7,098 s each on 16 vCPUs (AMD EPYC, Intel Xeon).", "HSE06 single point in VASP, 4 runs (162 atoms): 1,849 to 2,240 s each on 16 vCPUs (AMD EPYC, Intel Xeon)."]}